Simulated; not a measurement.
{"formula": "La3N2Cl3", "space_group": "Cmcm", "property": "Bader charges", "method": {"name": "r²SCAN+rVV10, with Bader's analysis of the density", "program": "our DFT code", "known_error": "In our tests on over 100 crystals, our DFT code's and VASP's mean charges of an element differed by 0.01 e in the median, and by about 0.3 e at most, in perchlorates, where our DFT code's match a calculation with all the electrons."}, "notes": ["Sites are numbered by element in the order of the structure's list, and are given only where an element's atoms differ by 0.05 e or more.", "A Bader charge is not an oxidation state: in a salt it's usually smaller, and in an alloy it also counts how the atoms share the space.", "Our own script averages the atoms' charges, and gives any maximum of the density on a bond between two like atoms of a non-metal or metalloid to those atoms.", "The remaining notes are on the crystal's structure and ground state.", "The gap in r²SCAN+rVV10 is typically 20 to 30% too narrow, by our tests."], "caution": "The crystal's structure or ground state is in some doubt; see the notes after the results.", "values": {"mean_charges_e": {"La": 1.9, "N": -1.66, "Cl": -0.79}, "charges_of_unlike_sites_e": {"La1": 1.94, "La2": 1.88, "Cl1": -0.74, "Cl2": -0.81}, "mean_basin_volumes_Å3": {"La": 20.9, "N": 15.8, "Cl": 27.9}}, "structure": {"cell": {"a": 3.947, "b": 13.314, "c": 13.571}, "sites": [["La", "4c", 0, 0.2003, 0.25], ["La", "8f", 0, 0.1456, 0.5394], ["N", "8f", 0, 0.2638, 0.0881], ["Cl", "4c", 0, 0.8606, 0.25], ["Cl", "8f", 0, 0.449, 0.6202]], "relaxed_in": "r²SCAN+rVV10", "starting_structure": "a calculated one from the Alexandria database"}, "ground_state": {"method": "r²SCAN+rVV10", "program": "our DFT code", "energy_above_hull_meV_per_atom": 39, "magnetic_order": "none"}, "notes_on_the_results": {"notes": ["The remaining notes are on the crystal's structure and ground state.", "The crystal's strongest bonds, judged by their lengths, formed layers before its relaxation, and now form a three-dimensional network."]}, "run_times": {"this_property": ["Our DFT code, r²SCAN+rVV10 single point with Bader charges (16 atoms, 180 k-points): 22 s on 16 vCPUs (Intel Xeon)."]}}